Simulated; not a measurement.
{"formula": "LaAl3(BO3)4", "space_group": "R32", "property": "relaxed structure and formation energy", "method": {"name": "r²SCAN", "program": "dft", "known_error": "On oxides and halides in our tests, it missed measured formation enthalpies by 0.07 eV per atom and volumes by 1% on average. Its competing phases and elements may have used any of our builds. Put on one zero, their energies agreed within 0.13 meV per atom in nine of ten, but about one magnetic run in fifty ended in another state."}, "notes": ["A learned potential took the relaxation's first steps, and DFT finished it. No distortion of lower symmetry was looked for, except any that an order of spins or orbitals brings, so the crystal may be unstable against one.", "The hull is built from a list of measured and predicted phases of these elements, in the same method. Most of those were relaxed by a learned potential and then loosely by DFT, which in a few left the potential's cell as it was.", "A label such as B1 counts that element's sites, in the structure's order.", "Our list of phases has no other structure of this formula, so none was compared.", "The gap in r²SCAN is typically 20 to 30% too narrow, by our tests."], "values": {"formation_energy_eV_per_atom": -3.067, "energy_above_hull_meV_per_atom": 0, "cohesive_energy_eV_per_atom": 6.74, "band_gap_eV": 5.41, "gap_is_direct": false, "least_direct_gap_eV": 5.49, "density_g_per_cm3": 4.06, "volume_Å3_per_atom": 9.31, "magnetic_order": "none", "dimensions_of_bonding": 3, "is_polar": false, "nearest_neighbours_Å": {"B–O": 1.36, "Al–O": 1.85, "La–O": 2.41}, "neighbours": {"La": "6 O at 2.41 Å [distorted LaO₆ trigonal prism; 6 more O at 3.08 Å]", "Al": "6 O (2 at 1.85, 2 at 1.94 and 2 at 1.96 Å) [AlO₆ octahedron, angles 78 to 95°]", "B1 and B2": "3 O at 1.36 to 1.39 Å", "O1 and O2": "1 B at 1.39 Å and 2 Al at 1.94 to 1.96 Å", "O3": "1 B at 1.36 Å, 1 Al at 1.85 Å (B–O–Al 138°) and 1 La at 2.41 Å"}, "shortest_distances_of_other_pairs_Å": {"Al–Al": 3.03, "La–Al": 3.69}, "lowest_mixture_of_other_formulas": [{"formula": "Al8O5(BO4)(BO3)3", "space_group": "C2/m", "share_of_atoms": 0.562, "formation_energy_eV_per_atom": -3.087}, {"formula": "La4B14O27", "space_group": "C2/c", "share_of_atoms": 0.338, "formation_energy_eV_per_atom": -2.945, "structure_is_from": "the Materials Project"}, {"formula": "LaBO3", "space_group": "Pnma", "share_of_atoms": 0.1, "formation_energy_eV_per_atom": -3.343, "structure_is_from": "the Materials Project"}], "energy_above_that_mixture_meV_per_atom": -2}, "structure": {"cell": {"a": 9.366, "c": 7.357}, "sites": [["La", "3a", 0, 0, 0], ["Al", "9d", 0.5567, 0, 0], ["B", "3b", 0, 0, 0.5], ["B", "9e", 0.4402, 0, 0.5], ["O", "9e", 0.589, 0, 0.5], ["O", "9e", 0.8514, 0, 0.5], ["O", "18f", 0.0345, 0.2225, 0.195]], "relaxed_in": "r²SCAN", "before_relaxation": {"source": "a calculated one from the Alexandria database", "space_group": "R32", "cell": {"a": 9.436, "c": 7.436}, "sites": [["La", "3a", 0, 0, 0], ["Al", "9d", 0.556, 0, 0], ["B", "3b", 0, 0, 0.5], ["B", "9e", 0.4408, 0, 0.5], ["O", "9e", 0.5896, 0, 0.5], ["O", "9e", 0.8515, 0, 0.5], ["O", "18f", 0.0337, 0.2214, 0.1947]]}}, "notes_on_the_results": {"notes": ["Through its 6 O, La shares corners with 6 Al and 6 B. Through its 6 O, Al shares edges with 2 Al, and corners with 2 La and 6 B. Through its 3 O, B1 shares corners with 6 Al. Through its 3 O, B2 shares corners with 2 La and 4 Al.", "The formation energy is relative to double hcp La, fcc Al, α-rhombohedral B and O₂ molecules.", "The relaxed crystal is itself among the listed phases, one built by analogy with a form of YAl₃B₄O₁₂.", "No moments survive from a start with parallel spins.", "The band gap is indirect, from Γ to a point near k = (0, 0.01, 0.62). The least direct gap lies at Γ. Here k is in the reciprocal axes of the conventional cell."]}, "run_times": {"relaxation_and_ground_state": ["The learned potential PET-MAD, first guess at the structure, which DFT may not use (20 atoms): 18 s on 4 vCPUs (AMD EPYC).", "r²SCAN single point, 2 runs (20 atoms): 14 s (4×4×4 k-mesh, spin-polarised) and 16 s (208 k-points) on 4 vCPUs (AMD EPYC).", "r²SCAN relaxation (20 atoms, 4×4×4 k-mesh, 5 steps): 10 s on 4 vCPUs (AMD EPYC).", "r²SCAN single point with band energies (20 atoms, 4×4×4 k-mesh, bands at 63 k-points): 8 s on 16 vCPUs (AMD EPYC).", "r²SCAN single point with band energies, 2 runs (20 atoms, 4×4×4 k-mesh): 11 s (bands at 12 k-points) and 13 s (bands at 20 k-points) on 4 vCPUs (AMD EPYC).", "Together these used 7.6 vCPU-minutes."]}}